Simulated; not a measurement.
{"formula": "VO(SeO3)", "space_group": "P2_1/c", "property": "effective masses", "method": {"name": "r²SCAN+U without spin–orbit coupling or phonons, as the bare bands' conductivity masses, averaged over each edge's carriers at 300 K", "program": "The DFT code and BoltzTraP2 26.3.1"}, "notes": ["A carrier's mass is the harmonic mean over directions.", "The distance to the next band is the least at one k-point, among the states within 0.1 eV of the edge.", "A density-of-states mass is that of one band with both spins which would hold as many carriers.", "The moments are held in their order, which a real crystal may have lost at 300 K. Another order, even of nearly the same energy, can halve or double a heavy mass.", "These masses can depend strongly on the U, and with the same U two codes differed by a quarter in one of our tests. Real carriers in such a crystal may hop as small polarons, which are left out.", "Coordinates of k are in the reciprocal axes of the conventional cell.", "The remaining notes are on the crystal's structure and ground state.", "r²SCAN+U can choose the wrong magnetic order, or give one to a crystal that really has none.", "A U can give moments to a compound with one d electron that really has none, as it does the metal SrVO₃, and VO₂, whose ions really pair."], "caution": "Some of these results are doubtful; see the notes after them.", "values": {"electron_mass_mₑ": 2.7, "electron_masses_by_direction_mₑ": {"along a": 1.4, "normal to the ab plane": 4.1, "along b": 6.0}, "electron_density_of_states_mass_mₑ": 2.9, "effective_density_of_conduction_states_at_300_K_per_cm3": 1.2e+20, "conduction_bottom_at": "near k = (0.02, 0, −0.27)", "distance_to_the_next_conduction_band_of_its_spin_eV": 0.0, "distance_to_the_conduction_bottom_of_the_other_spin_eV": 0.72, "hole_mass_mₑ": 7.0, "hole_masses_by_direction_mₑ": {"at 3° from c": 4.1, "along b": 7.3, "at 3° from the normal to the bc plane": 20}, "hole_density_of_states_mass_mₑ": 6.0, "effective_density_of_valence_states_at_300_K_per_cm3": 3.6e+20, "valence_top_at": "near k = (0.26, 0, 0.4)", "distance_to_the_next_valence_band_of_its_spin_eV": 0.0, "distance_to_the_valence_top_of_the_other_spin_eV": 1.05}, "structure": {"cell": {"a": 3.958, "b": 9.815, "c": 8.063, "beta": 98.71}, "sites": [["V", "4e", 0.0284, 0.0039, 0.3051], ["Se", "4e", 0.1896, 0.7095, 0.5309], ["O", "4e", 0.0169, 0.1293, 0.5035], ["O", "4e", 0.1113, 0.1154, 0.8944], ["O", "4e", 0.1253, 0.6646, 0.3258], ["O", "4e", 0.4355, 0.5063, 0.805]], "relaxed_in": "r²SCAN+U (U = 1 eV on V)", "starting_structure": "a calculated one from the Materials Project"}, "ground_state": {"method": "r²SCAN+U", "program": "dft", "energy_above_hull_meV_per_atom": 8, "magnetic_order": "ferromagnetic", "kind_of_order_is_decided_in_this_method": false}, "notes_on_the_results": {"notes": ["The gap of these bands, 1.71 eV, is well under HSE06's, 3.20, but HSE06 can overstate the gaps of such compounds, so either may be the nearer.", "The remaining notes are on the crystal's structure and ground state.", "The magnetic order is undecided, since the lowest states are too close to rank with confidence.", "The gap depends on the order: in r²SCAN+U and on the same k-points, another state, with opposed spins and no net moment, has a gap that is 0.18 eV wider."], "on_the_method": {"known_error": "We have no test on magnets or on bands as narrow as its holes', whose masses depend strongly on the functional and the U, and whose real carriers often hop as small polarons."}}, "run_times": {"this_property": ["r²SCAN+U single point with band energies, 6 runs (24 atoms, 128 k-points, spin-polarised): from 18 s (bands at 1 k-point) to 55 s (bands at 279 k-points) on 16 vCPUs (AMD EPYC), summing to 4.3 min.", "BoltzTraP2, band interpolation and Boltzmann transport (24 atoms, 12 bands, 557 irreducible k-points): 7 s on 4 vCPUs (AMD EPYC).", "Together these used 70 vCPU-minutes."]}}